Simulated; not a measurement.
{"formula": "K2HoScS4", "space_group": "P2/m", "property": "relaxed structure and formation energy", "method": {"name": "r²SCAN", "program": "our DFT code", "known_error": "On compounds of trivalent lanthanides with 4f in the core in our tests, it missed measured volumes by 1.5% and five formation enthalpies by 0.1 eV per atom on average. Its competing phases and elements may have used any of our builds. Put on one zero, their energies agreed within 0.13 meV per atom in nine of ten, but about one magnetic run in fifty ended in another state."}, "notes": ["A learned potential took the relaxation's first steps, and DFT finished it. No distortion of lower symmetry was looked for, except any that an order of spins or orbitals brings, so the crystal may be unstable against one.", "The hull is built from a list of measured and predicted phases of these elements, in the same method. Most of those were relaxed by a learned potential and then loosely by DFT, which in a few left the potential's cell as it was.", "A label such as K1 counts that element's sites, in the structure's order.", "The formation energy is relative to bcc K, hcp Ho (taken without spin, though weak 5d moments would lower that metal by about 20 meV per atom in r²SCAN with 4f frozen), hcp Sc (ferromagnetic in r²SCAN, unlike the real metal; the moments lower that metal by about 40 meV per Sc atom) and orthorhombic S₈.", "Our list of phases has no other structure of this formula, so none was compared.", "Ho is calculated as trivalent, with its 4f electrons held in the core, so their moment and levels are left out. Its PAW file is pslibrary's, regenerated with an added f projector that was set by agreement with VASP.", "Holding 4f in the core leaves false steps in formation energy from one lanthanide to the next. The energy above the hull mostly cancels these steps. A frozen 4f shell overstates the lanthanides' contraction. In our r²SCAN tests against measured cells, insulators' volumes were typically 2% too large with Pr or Nd and 1 to 2% too small with Dy to Tm, against 0.5% too large with Y, La or Lu.", "The gap in r²SCAN is usually too narrow, but the 4f levels that are left out, above all Pr's and Tb's, can really lie inside a wide gap, and make the real one narrower still."], "values": {"formation_energy_eV_per_atom": -2.103, "energy_above_hull_meV_per_atom": 9, "band_gap_eV": 2.32, "gap_is_direct": true, "least_direct_gap_eV": 2.32, "density_g_per_cm3": 3.56, "volume_Å3_per_atom": 24.29, "magnetic_order_without_4f_moments": "none", "dimensions_of_bonding": 3, "is_polar": false, "nearest_neighbours_Å": {"Sc–S": 2.63, "Ho–S": 2.72, "K–S": 3.13}, "neighbours": {"K1": "6 S at 3.20 Å [KS₆ octahedron, angles 76 to 104°]", "K2": "6 S at 3.13 Å [KS₆ octahedron, angles 75 to 105°]", "Ho": "6 S (4 at 2.72 and 2 at 2.73 Å) [HoS₆ octahedron, angles 84 to 96°]", "Sc": "6 S (2 at 2.63 and 4 at 2.65 Å) [ScS₆ octahedron, angles 84 to 96°]", "S1": "1 Sc at 2.63 Å, 2 Ho at 2.72 Å and 3 K (2 at 3.13 and 1 at 3.20 Å)", "S2": "2 Sc at 2.65 Å, 1 Ho at 2.73 Å and 3 K (1 at 3.13 and 2 at 3.20 Å)"}, "shortest_distances_of_other_pairs_Å": {"K–K": 3.92, "Ho–Sc": 3.92, "Ho–Ho": 3.92, "Sc–Sc": 3.92}, "lowest_mixture_of_other_formulas": [{"formula": "KHoS2", "space_group": "R-3m", "share_of_atoms": 0.5, "formation_energy_eV_per_atom": -2.191, "structure_is_from": "the Materials Project"}, {"formula": "KScS2", "space_group": "R-3m", "share_of_atoms": 0.5, "formation_energy_eV_per_atom": -2.033}], "energy_above_that_mixture_meV_per_atom": 9}, "structure": {"cell": {"a": 6.794, "b": 3.925, "c": 7.631, "beta": 107.26}, "sites": [["K", "1a", 0, 0, 0], ["K", "1e", 0.5, 0.5, 0], ["Ho", "1f", 0, 0.5, 0.5], ["Sc", "1g", 0.5, 0, 0.5], ["S", "2m", 0.2431, 0, 0.6995], ["S", "2n", 0.2777, 0.5, 0.305]], "relaxed_in": "r²SCAN", "before_relaxation": {"source": "a calculated one from the Alexandria database", "space_group": "P2/m", "cell": {"a": 6.822, "b": 3.942, "c": 7.675, "beta": 107.24}, "sites": [["K", "1a", 0, 0, 0], ["K", "1e", 0.5, 0.5, 0], ["Ho", "1f", 0, 0.5, 0.5], ["Sc", "1g", 0.5, 0, 0.5], ["S", "2m", 0.2432, 0, 0.6988], ["S", "2n", 0.2782, 0.5, 0.3057]]}}, "notes_on_the_results": {"notes": ["Through its 6 S, Ho shares edges with 2 Ho and 4 Sc. Through its 6 S, Sc shares edges with 4 Ho and 2 Sc. That count leaves out K.", "No moments survive from a start with parallel spins.", "The band gap is direct, at Γ. The conduction bands are as low at the zone-boundary point k = (0.5, 0.5, −0.5), to within 0.01 eV. Here k is in the reciprocal axes of the conventional cell."]}, "run_times": {"relaxation_and_ground_state": ["The learned potential PET-OMat, first guess at the structure, which DFT may not use (8 atoms): 9 s on 4 vCPUs (AMD EPYC).", "Our DFT code, r²SCAN single point, 2 runs (8 atoms): 20 s (200 k-points) and 21 s (50 k-points, spin-polarised) on 4 vCPUs (Intel Xeon).", "Our DFT code, r²SCAN relaxation (8 atoms, 50 k-points, 6 steps): 17 s on 4 vCPUs (Intel Xeon).", "Our DFT code, r²SCAN single point with band energies, 2 runs (8 atoms, 50 k-points): 13 s (bands at 10 k-points) and 28 s (bands at 116 k-points) on 4 vCPUs (Intel Xeon).", "Together these used 7.2 vCPU-minutes."]}}